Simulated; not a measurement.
{"formula": "ScSnF7", "space_group": "P2_1", "property": "relaxed structure and formation energy", "method": {"name": "r²SCAN", "program": "dft", "known_error": "On oxides and halides in our tests, it missed measured formation enthalpies by 0.07 eV per atom and volumes by 1% on average. Its competing phases and elements may have used any of our builds. Put on one zero, their energies agreed within 0.13 meV per atom in nine of ten, but about one magnetic run in fifty ended in another state."}, "notes": ["The values with spin–orbit coupling rest on a further run, with no atom moved. All the others leave it out.", "The hull is built from a list of measured and predicted phases of these elements, in the same method. Most of those were relaxed by a learned potential and then loosely by DFT, which in a few left the potential's cell as it was.", "In our tests the cohesive energies of 22 transition metals missed by 0.4 eV per atom on average, and a compound carries its elements' errors in proportion.", "A label such as F1 counts that element's sites, in the structure's order.", "The formation energy is relative to hcp Sc (ferromagnetic in r²SCAN, unlike the real metal; the moments lower that metal by about 40 meV per Sc atom), grey Sn and F₂ molecules.", "The gap of a halide in r²SCAN is typically 25 to 35% too narrow, by our tests."], "caution": "Some of these results are doubtful; see the notes after them.", "structure": {"cell": {"a": 5.666, "b": 5.449, "c": 7.939, "beta": 104.25}, "sites": [["Sc", "2a", 0.1457, 0, 0.1868], ["Sn", "2a", 0.3229, -0.0012, 0.7289], ["F", "2a", 0.0205, 0.2567, 1.0009], ["F", "2a", 0.0421, 0.7745, 0.7009], ["F", "2a", 0.1199, 0.2972, 0.7126], ["F", "2a", 0.2743, 0.9902, 0.4772], ["F", "2a", 0.3831, 0.9777, 0.9811], ["F", "2a", 0.3828, 0.7041, 0.2529], ["F", "2a", 0.4529, 0.2168, 0.2626]], "relaxed_in": "r²SCAN", "before_relaxation": {"source": "a guess, made by putting other elements into another crystal's structure, and relaxing or resizing it with learned potentials", "space_group": "P2_1", "cell": {"a": 5.711, "b": 5.48, "c": 7.996, "beta": 103.87}, "sites": [["Sc", "2a", 0.147, 0, 0.1845], ["Sn", "2a", 0.3207, 0.0005, 0.7287], ["F", "2a", 0.0009, 0.2481, 0.9992], ["F", "2a", 0.0688, 0.7465, 0.7054], ["F", "2a", 0.0863, 0.2718, 0.7083], ["F", "2a", 0.2759, 0.9985, 0.4793], ["F", "2a", 0.3815, 0.9973, 0.9804], ["F", "2a", 0.413, 0.7382, 0.2573], ["F", "2a", 0.4254, 0.2486, 0.2582]]}}, "values": {"formation_energy_eV_per_atom": -3.377, "energy_above_hull_meV_per_atom": 5, "cohesive_energy_eV_per_atom": 4.87, "band_gap_eV": 5.96, "gap_is_direct": true, "least_direct_gap_eV": 5.96, "density_g_per_cm3": 4.15, "volume_Å3_per_atom": 13.2, "magnetic_order": "none", "formation_energy_with_spin_orbit_eV_per_atom": -3.374, "band_gap_with_spin_orbit_eV": 5.96, "least_direct_gap_with_spin_orbit_eV": 5.96, "dimensions_of_bonding": 3, "is_polar": true, "nearest_neighbours_Å": {"Sn–F": 1.95, "Sc–F": 2.03}, "neighbours": {"Sc": "8 F at 2.03 to 2.36 Å", "Sn": "6 F (2 at 1.95 and 4 at 1.98 Å) [SnF₆ octahedron, angles 85 to 94°]", "F1": "2 Sc at 2.03 and 2.04 Å (173° apart)", "F2, F3, F4 and F5": "1 Sn at 1.95 to 1.98 Å and 1 Sc at 2.15 to 2.36 Å (Sn–F–Sc 136 to 169°)", "F6 and F7": "1 Sn at 1.98 Å and 1 Sc at 2.07 to 2.08 Å (Sn–F–Sc 159 to 160°)"}, "shortest_distances_of_other_pairs_Å": {"Sc–Sn": 3.97}, "lowest_mixture_of_other_formulas": [{"formula": "SnF4", "space_group": "I4/mmm", "share_of_atoms": 0.556, "formation_energy_eV_per_atom": -2.623, "structure_is_from": "the Materials Project"}, {"formula": "ScF3", "space_group": "Pm-3m", "share_of_atoms": 0.444, "formation_energy_eV_per_atom": -4.256, "structure_is_from": "the Materials Project"}], "energy_above_that_mixture_meV_per_atom": -29}, "notes_on_the_results": {"notes": ["DFT reaches this structure both by itself and after a learned potential has taken the relaxation's first steps. Its relaxation looked for no distortion of lower symmetry, except any that an order of spins or orbitals brings. A separate calculation of its harmonic phonons, in the same method, gave an imaginary mode. That may mean that the crystal would distort at 0 K. These values are for the structure as given.", "Through its 8 F, Sc shares corners with 2 Sc and 6 Sn. Through its 6 F, Sn shares corners with 6 Sc.", "The crystal lies 5 meV per atom above another structure of this formula, one built by analogy with a form of SmSnF₇, in space group P2_1/c. That structure has a formation energy of −3.383 eV per atom and 13.0 Å³ per atom, and is listed with 36 atoms in its primitive cell. On its own mesh of k-points, that structure's gap is 6.2 eV in r²SCAN.", "No moments survive from a start with parallel spins.", "The band gap is direct, at Γ."]}, "run_times": {"relaxation_and_ground_state": ["The learned potential PET-MAD, first guess at the structure, which DFT may not use (18 atoms): 10 s on 4 vCPUs (Intel Xeon).", "r²SCAN single point, 3 runs (18 atoms): from 9 s (24 k-points) to 22 s (36 k-points, spin-polarised) on 4 vCPUs (AMD EPYC), summing to 52 s.", "r²SCAN single point (18 atoms, 180 k-points): 12 s on 16 vCPUs (AMD EPYC).", "r²SCAN relaxation (18 atoms, 36 k-points, 7 steps): 12 s on 16 vCPUs (AMD EPYC).", "r²SCAN relaxation (18 atoms, 24 k-points, 6 steps): 17 s on 4 vCPUs (AMD EPYC).", "r²SCAN single point with band energies (18 atoms, 36 k-points, bands at 97 k-points): 16 s on 16 vCPUs (AMD EPYC).", "r²SCAN single point with band energies (18 atoms, 36 k-points, bands at 6 k-points): 11 s on 4 vCPUs (AMD EPYC).", "r²SCAN+SOC single point with band energies (18 atoms, 24 k-points, bands at 14 k-points): 19 s on 16 vCPUs (AMD EPYC).", "Together these used 22 vCPU-minutes."]}}